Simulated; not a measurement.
{"material": "amorphous In₁₉Te₈₁", "family": "infrared chalcogenide glasses", "design": {"base": "Te", "second": "In", "second_percent": 19, "third": null, "third_percent": 0, "fourth": null, "fourth_percent": 0}, "nominal_atomic_percent": {"In": 19.0, "Te": 81.0}, "method": "A learned potential (a NEP) made 4 melts of about 100 atoms at 1400 K. The DFT code then cooled them on r²SCAN+rVV10's own forces, from 1200 to 300 K at 14 K/ps under 0.3 GPa, at Γ, with large-core PAW datasets, a cutoff of 300 eV, a smearing of 0.15 eV, steps of 12 fs and a loose convergence of the electrons. It then relaxed the atoms and the volume at 0 K, with its usual datasets. The load was chosen to bring six trial glasses near their measured densities when a learned potential cooled them. So fast a quench leaves more disorder than a real glass has, and the composition may really crystallise or unmix. The DFT code calculated the cells in r²SCAN+rVV10 at Γ, without spin. A cell counts as relaxed if no force is over 0.15 eV/Å. A learned potential proposes how the ions follow a strain or a field, and directions in which it slides are pinned. That can leave one cell's modulus a fifth too high. The moduli are Voigt's averages, an upper bound. Neighbours are counted within 0.4 Å of the sum of their covalent radii but not across four-membered rings, and their means are over the atoms. The mean bond length averages each kind of bond's median. The formation energy is from the elements' crystals, in the same build and at the same cutoff but on their own k-meshes, with no correction. The electrons' responses are plain r²SCAN's. ε∞ and the Born charges are by perturbation theory, on a shifted 2×2×2 mesh. The spectrum is the DFT code's, of independent electrons on a 2×2×2 mesh, with the empty bands raised by HSE06's shift. Tauc's line is fitted where α is 100,000 to 400,000 per cm. The index is at 1550 nm, from that spectrum alone. The index leaves out the defects' absorption, below the Tauc gap or under 0.25 eV in r²SCAN. From that cut up to the foot of the range of Tauc's fit, or to 0.2 eV above the cut if that is higher, ε₂ is capped by a curve of Tauc's form, (1 − cut/E)², which is scaled to meet the spectrum there, so that ε₂ falls to zero with no step. That shape is a choice. The index's standard error holds the cut and the cap still. A nearly gapless cell's index can be a fifth from the others'. In plain r²SCAN the mean gap of the cells is 0.71 eV at Γ, but 0.57 eV on the spectrum's mesh, so a gap at Γ can overstate a cell's band gap.", "check_against_measurements": "None of these values has been checked against measurements.", "density_g_per_cm3": {"mean": 5.695, "standard_error": 0.031, "cells": 4}, "youngs_modulus_gpa": null, "refractive_index": {"mean": 4.035, "standard_error": 0.08, "cells": 4}, "static_dielectric_constant": {"mean": 29.492, "standard_error": 2.576, "cells": 4}, "tauc_gap_ev": {"mean": 0.841, "standard_error": 0.054, "cells": 4}, "mean_coordination": {"mean": 2.758, "standard_error": 0.052, "cells": 4}, "mean_bond_length_angstrom": {"mean": 2.839, "standard_error": 0.007, "cells": 4}, "formation_energy_ev_per_atom": {"mean": -0.098, "standard_error": 0.004, "cells": 4}, "reuss_lower_bound_on_youngs_modulus_gpa": null, "neighbours": {"In": {"Te": {"number": 4.118, "median_distance_angstrom": 2.842}}, "Te": {"In": {"number": 0.963, "median_distance_angstrom": 2.842}, "Te": {"number": 1.477, "median_distance_angstrom": 2.835}}}, "spectrum": {"note": "Near and below the gap it includes the defect states that so fast a quench leaves. There one cell's transition can dominate, and so coarse a mesh can exaggerate it.", "photon_energy_ev": [0.3, 0.8, 1.3, 1.8, 2.3, 2.8, 3.3, 3.8], "epsilon_2": [0.0, 0.062, 5.902, 13.399, 17.082, 16.914, 14.054, 10.318]}, "each_cells_hse06_gap_between_levels_at_gamma_ev": [1.097, 0.973, 1.074, 0.909], "hse06_shift_of_the_spectrum_ev": 0.332, "each_cells_refractive_index": [3.806, 4.18, 4.029, 4.115], "notes_on_the_results": {"why_null": "Values of youngs_modulus_gpa and reuss_lower_bound_on_youngs_modulus_gpa that aren't known to be sound are left out.", "remarks": ["HSE06's highest filled and lowest empty levels at Γ may be a defect's.", "HSE06's shift is how much further apart it puts the six levels on each side of the gap, on average, than r²SCAN does.", "Tauc's line is fitted to the cells' mean r²SCAN spectrum of independent electrons, raised by HSE06's shift, where α is 100,000 to 400,000 cm⁻¹.", "The cells that have a spectrum have a mean density of 5.695 g/cm³.", "The index depends on the place and the shape of its cut. With a linear ramp from 0.2 eV below the cut to 0.2 eV above it, in place of the cap, it would be 4.037."]}, "run_times": ["melt and quench on a learned NEP in LAMMPS, and an anneal on PET-MAD-S 1.6, of which only 4 hot melts are used here, 6 runs (97 to 104 atoms): 622 to 675 s each on 4 vCPUs (AMD EPYC).", "r²SCAN+rVV10 dynamics in the DFT code, for one of a quench's four stages, 16 runs (97 to 104 atoms): 151 to 252 s each on one H100.", "r²SCAN+rVV10 relaxation, 4 runs (97 to 104 atoms): 129 to 179 s each on 8 vCPUs (AMD EPYC, Intel Xeon).", "r²SCAN optical spectrum and HSE06 levels in the DFT code, 4 runs (97 to 104 atoms): 181 to 542 s each on 16 vCPUs (AMD EPYC, Intel Xeon).", "r²SCAN+rVV10 elastic constants in the DFT code, with the ions' moves proposed by the learned potential PET-MAD-S 1.6, 4 runs (97 to 104 atoms): 261 to 750 s each on 16 vCPUs (AMD EPYC, Intel Xeon).", "r²SCAN response to a field in the DFT code, 4 runs (97 to 104 atoms): 24 to 42 s each on one H100.", "r²SCAN+rVV10 force constants in the DFT code, along moves proposed by the learned potential PET-MAD-S 1.6, 4 runs (97 to 104 atoms): 169 to 301 s each on 16 vCPUs (AMD EPYC, Intel Xeon)."]}